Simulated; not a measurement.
{"formula": "Li2Cu2TiTe4", "space_group": "C2/m", "property": "magnetic ground state among collinear orders", "method": {"name": "r²SCAN+rVV10", "program": "dft", "known_error": "On metals with no moment on V to Ni or in an f shell in our tests, it told rightly whether a magnet has a net moment or is an antiferromagnet in 4 of 7, gave moments to 7 of 18 that have no magnetic order, and made weak magnets' moments several times too large. Its competing phases and elements may have used any of our builds. Put on one zero, their energies agreed within 0.13 meV per atom in nine of ten, but about one magnetic run in fifty ended in another state."}, "notes": ["The moments are spins alone, and a site's is that within a sphere whose radius is about 0.4 of its atom's shortest bond.", "The values with spin–orbit coupling rest on a further run, with no atom moved and the spins started along c. All the others leave it out."], "caution": "Some of these results are doubtful; see the notes after them.", "values": {"magnetic_order": "antiferromagnetic", "kind_of_order_is_decided_in_this_method": false, "net_moment_μB_per_formula_unit": 0.0, "site_moments_μB": {"Ti": [0.31, -0.31]}, "with_spin_orbit": {"sizes_of_spin_moments_μB": {"Ti": 0.36}}, "without_it_on_the_same_k_points": {"sizes_of_spin_moments_μB": {"Ti": 0.35}}, "list_of_orders": [{"order": "the ground state's order (spins opposed in all of the Ti–Ti pairs at 7.71 Å and none at 7.83 Å)", "energy_meV_per_magnetic_atom": -1.3}, {"order": "parallel spins", "energy_meV_per_magnetic_atom": 0}, {"order": "spins opposed in all of the Ti–Ti pairs at 7.71 Å and all at 7.83 Å", "energy_meV_per_magnetic_atom": 1.9}, {"order": "spins opposed in none of the Ti–Ti pairs at 7.71 Å and all at 7.83 Å", "energy_meV_per_magnetic_atom": 2.2}]}, "structure": {"cell": {"a": 14.918, "b": 3.922, "c": 7.829, "beta": 118.75}, "sites": [["Li", "4i", 0.1261, 0, 0.6721], ["Cu", "4i", 0.3133, 0, 0.0172], ["Ti", "2a", 0, 0, 0], ["Te", "4i", 0.2155, 0, 0.2248], ["Te", "4i", 0.4931, 0, 0.7372]], "relaxed_in": "r²SCAN+rVV10", "starting_structure": "a calculated one from the Alexandria database"}, "ground_state": {"method": "r²SCAN+rVV10", "program": "dft", "energy_above_hull_meV_per_atom": 85}, "notes_on_the_results": {"notes": ["By their coarse meshes of k-points, the list's energies can be several meV off.", "The magnetic order is undecided, since the lowest states are too close to rank with confidence. The values are for one of them. Spins are parallel out to 3.92 Å, and opposed in all of the Ti–Ti pairs at 7.71 Å and in none at 7.84 Å. The spins form alternating (100) layers, 6.5 Å apart. DFT often gives a metal weak moments that the real one lacks, so this one's may not be real.", "This is the lowest state found from seven collinear starts. The list's distances and energies, per Ti, are from rougher runs with fewer k-points, on the structure relaxed from parallel spins. With the two compared states relaxed and with the full k-points, this state lies 2.3 meV per Ti below parallel spins. The list leaves out the state without moments, which lies at +6.8."]}}